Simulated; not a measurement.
{"formula": "Hf2Pt3Cu", "space_group": "P4mm", "property": "electric field gradients and quadrupole couplings", "method": {"name": "r²SCAN", "program": "dft", "known_error": "These runs use's own PAW data, which differ from the ground state's."}, "notes": ["The gradients are for atoms at rest. Vzz is the tensor's principal value of largest size. A coupling is the size of eQVzz/h, for the isotope's tabulated quadrupole moment Q (Stone, IAEA, INDC(NDS)-0833, 2021). A site's number counts its element's sites in the structure's order.", "Spin–orbit coupling is left out, which can move the gradients at and beside Hf and Pt. In our tests it moved some heavy elements' by next to nothing, and Bi's in Bi₂Se₃ by over half."], "caution": "Some of these results are doubtful; see the notes after them.", "structure": {"cell": {"a": 3.437, "c": 8.462}, "sites": [["Hf", "1a", 0, 0, 0], ["Hf", "1b", 0.5, 0.5, 0.4968], ["Pt", "1a", 0, 0, 0.3401], ["Pt", "1a", 0, 0, 0.676], ["Pt", "1b", 0.5, 0.5, 0.1428], ["Cu", "1b", 0.5, 0.5, 0.8252]], "relaxed_in": "r²SCAN", "starting_structure": "a calculated one from the Open Quantum Materials Database"}, "values": {"sites": {"Hf1": {"Vzz_1e21_V_per_m2": -3.6, "asymmetry": 0.0, "isotope": "177Hf", "quadrupole_coupling_size_MHz": 293, "highest_NQR_line_MHz": 62.8}, "Hf2": {"Vzz_1e21_V_per_m2": 7.12, "asymmetry": 0.0, "isotope": "177Hf", "quadrupole_coupling_size_MHz": 580, "highest_NQR_line_MHz": 124}, "Pt1": {"Vzz_1e21_V_per_m2": -26.9, "asymmetry": 0.0, "Vzz_axis": "along c (along its bonds to Hf and Pt)"}, "Pt2": {"Vzz_1e21_V_per_m2": -18.7, "asymmetry": 0.0, "Vzz_axis": "along c (along its bonds to Hf and Pt)"}, "Pt3": {"Vzz_1e21_V_per_m2": -27.9, "asymmetry": 0.0, "Vzz_axis": "along c (along its bonds to Cu and Hf)"}, "Cu": {"Vzz_1e21_V_per_m2": -2.33, "asymmetry": 0.0, "isotope": "63Cu", "quadrupole_coupling_size_MHz": 12.4, "highest_NQR_line_MHz": 6.2}}}, "ground_state": {"method": "r²SCAN", "program": "dft", "energy_above_hull_meV_per_atom": 24, "magnetic_order": "none"}, "notes_on_the_results": {"notes": ["By Löwdin's projections in the DFT code, Pt1's d orbitals hold 9.00 electrons, and dxy + dx²−y² − (dxz + dyz)/2 − dz² is 0.00, with z along the axis of Vzz; Pt2's d orbitals hold 9.03 electrons, and dxy + dx²−y² − (dxz + dyz)/2 − dz² is +0.05, with z along the axis of Vzz; Pt3's d orbitals hold 8.95 electrons, and dxy + dx²−y² − (dxz + dyz)/2 − dz² is 0.00, with z along the axis of Vzz. These counts move charge from anions to cations, so they compare only between sites with like neighbours, and to about 0.03 electron. A positive imbalance makes Vzz more positive, but uneven p orbitals, which aren't counted, often outweigh it.", "The gradient at Pt1, Pt2 and Pt3 is what is left of large parts that cancel.", "At Hf1, Hf2 and Cu, a coarser mesh of k-points may change the gradient by up to a quarter, or by 0.04 × 10²¹ V/m² where it is small.", "We haven't compared a gradient at Pt1, Pt2 and Pt3 with measurement, so the known error doesn't cover it."]}, "run_times": {"this_property": ["r²SCAN single point with electric field gradients (6 atoms, 3,888 k-points): 1.8 min on 4 vCPUs (Intel Xeon).", "r²SCAN single point with electric field gradients on a coarser k-mesh as a check (6 atoms, 1,960 k-points): 1.9 min on 4 vCPUs (Intel Xeon).", "r²SCAN single point (6 atoms, 800 k-points): 33 s on 4 vCPUs (AMD EPYC).", "Together these used 17 vCPU-minutes."]}}